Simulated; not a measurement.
{"title": "Selective deposition: binding and first reactions of MoOF₄ [tetrafluorooxomolybdenum] on hydroxylated monoclinic ZrO₂(-111), with 4.5 bridging OH per nm²", "notation": "A star marks what is bound to the surface.", "series": [{"series": "Selective deposition: MoOF₄ [tetrafluorooxomolybdenum] on each surface", "what_changes": "the surface"}, {"series": "Selective deposition: each precursor on hydroxylated monoclinic ZrO₂(-111), with 4.5 bridging OH per nm²", "what_changes": "the precursor"}], "method": {"slab": "The slab was cut from the bulk crystal, with 3 trilayers, of which the lowest is held. Water was split on it, at places that were sought with the learned potential PET-MAD and ranked in r²SCAN+rVV10. Its back has the same ending, which is held too. For this record DFT relaxed all but the 45 held atoms of the slab's 126 (Zr₃₆H₁₂O₇₈), in a periodic cell of 11.97 by 12.18 Å at 114° (1.33 nm²) that is 27.5 Å high.", "dft": "Plane-wave PAW DFT, with a cutoff of 570 eV (around which the plane waves fade out), the Γ point alone, Gaussian smearing of 0.01 eV and a dipole correction. Each gas is one molecule in a box, at the same cutoff. Structures were converged on r²SCAN+rVV10's own forces, to 0.03 eV/Å unless a doubt says otherwise, by our optimiser, in which a learned potential only chooses the next point. Each energy is then a single point with a search for lower electronic states, magnetic ones included. The values in HSE06-D3(BJ), optB88-vdW, rev-vdW-DF2 and ωB97M-V are such single points on r²SCAN+rVV10's structures, and not those methods' own minima or saddles.", "search_for_poses": "Poses of the whole molecule were proposed by the learned potential PET-MAD-S 1.6.0 and another learned potential, from 208 starts and by brief heating. DFT relaxed 7 of the lowest. The bound state is the lowest that stayed whole, of those and of the reactions' own starts, and a lower one may exist.", "search_for_reactions": "The sorts of reaction were chosen by rule, from the molecule's groups and the face's sites. Each was searched with the potential PET-MAD (PET-MAD-S 1.6, learned from r²SCAN without spin), with D3(BJ) added, from many docked starts at a few sites of each kind and from the lowest poses, by climbing from half-made bonds and by driving them. A second search with a learned potential proposed further paths. DFT followed the likeliest paths of the likeliest sorts, going by their tops and by how firmly their products are held. A product is its own path's, and a lower one may lie at another site. A saddle has a negative curvature in DFT, and was followed down on both sides. No barrier was searched for between the gas, the bound state and a path's own start. A lower path, or another reaction altogether, may exist.", "warnings": "The optimiser's points go through the program's interface for dynamics, which can warn of a trajectory's energy whenever the search jumps to an unrelated structure. A real change of electronic state at a given structure shows against its single point, and is then listed as a doubt.", "states": "All of these are r²SCAN+rVV10's, unless a key names another method. An atom's number is its place in the cell, and a bonded neighbour is any atom within about 1.3 times the sum of the covalent radii, which at a saddle can be a mere contact. Energies count from the surface before the step, with any arriving gas far away. An imaginary wavenumber is from DFT's curvature along a direction that the optimiser's model gave, so its size is a lower limit. A slab's gap and edges are those of the whole thin slab at its k-points, surface states and underside included, so they aren't the material's own. Where a molecule has no bound empty level, its LUMO is a state of its box. The dipole is the whole cell's, and is positive where its positive end is on top. Lists of vibrations hold the other atoms still, and so can give a smaller imaginary one. Positions are those of the molecule and the atoms that hold it, with the vacuum along +z."}, "known_errors": ["This method's transition states missed our check against measurements: r²SCAN+rVV10 put 18 of 19, mostly of small molecules on silicon and metals, lower against the gas than experiments do, and was off by 0.38 eV on average (76% of their mean size, or 3.7 decades in a rate at 250 °C), and rev-vdW-DF2 by 0.30 eV (59%). A second check judged r²SCAN+rVV10's mean errors by pass marks that we fixed beforehand. Its measurements are mostly of small molecules, and its desorptions mostly of weakly bound ones, near 200 K. The 55 free-energy barriers to desorption from metals were 22% off, mostly too high, which passes, but is no better than guessing one value for all (rev-vdW-DF2 was 30% off, mostly too low, and misses). Without Au and Ag r²SCAN+rVV10's error is 32%, which would miss. The 31 on bare oxides and graphite were 18% off, which passes (rev-vdW-DF2 was 29% off, and misses). The 20 prefactors of desorption were 1.5 decades off, mostly too high, which only just passes, but is no better than guessing one value for all. The 16 free-energy barriers to a first reaction on metals were 26% off, mostly too low, which misses (rev-vdW-DF2 was 26% off, mostly too low, and misses). The 14 free-energy barriers to a layer's decomposition on metals were 51% off, mostly too high, which misses, and is no better than guessing one value for all (rev-vdW-DF2 was 50% off, and misses). The worst was four times too high, in a perfect layer that left its fragments no free site, and 3 more layers gave no value. The 10 chances that a precursor reacts at a collision were 4.2 decades off, too high in 8, which misses, and is no better than guessing one value for all (rev-vdW-DF2 was 4.0 decades off, too high in 8, and misses). About half of those references are our estimates from the dose that saturates a face, whereas the calculation is for its best site. The 12 chances that H₂ or CH₄ reacts at a collision with a metal were 1.6 decades off, too high in 12, which passes (rev-vdW-DF2 was 1.0 decades off, too high in 10, and passes). The 43 full layers' densities were 27% off, which misses. On metals the outcome was right for 42 of 43 molecules that react on heating, and 18 of 27 that leave whole, which misses. Another 5 of its slowest cases hadn't ended. No rate was checked for a precursor of Mo, Ru or Hf, on a native oxide, or for any precursor on a layer.", "In r²SCAN+rVV10, 39 bound states moved by 0.02 eV on average (1% of the binding), and by 0.2 eV at most. The tops of 34 fastest reactions moved by 0.11 eV (11% of the barrier): four were lower by 0.1 to 0.5 eV, and three were higher, the worst by 0.8 and 1.2 eV. Once a slower reaction's top fell by 0.5 eV, which made it the fastest. Both searches share their potentials and their rules for sites, so they can miss the same path.", "Outside the rates, energies are electronic ones, extrapolated to no smearing, with no zero-point, thermal or entropy terms and no spin–orbit coupling. They hold for this slab and coverage, and the slab's size wasn't varied for this case.", "The face is one ideal slab, without steps, defects or impurities other than any that its description names, and it carries one such molecule in each cell.", "These are calculated steps on ideal slabs, and no forecast of whether or where a film grows, even where the methods agree. A rule that we built on such steps called 22 of 50 published cases of selective deposition rightly (44%), where always saying “no selectivity” gets 25."], "doubts": ["Some of these results are doubtful; see the notes after them."], "binding": {"value": {"quantity": "adsorption energy, which is negative where it binds. With its sign turned it's the barrier to desorption, if none lies in the way of adsorption", "eV": {"r²SCAN+rVV10": -3.1, "HSE06-D3(BJ)": -3.17, "optB88-vdW": -2.73, "rev-vdW-DF2": -2.55, "ωB97M-V": -3.14}, "agreement": "The slab's 5 methods with dispersion agree on the sign, and span 0.62 eV, or 20% of r²SCAN+rVV10's value."}, "relaxed_poses_above_the_lowest_in_r²SCAN+rVV10_eV": "0.00, 0.00, 0.09, 0.10, 0.12, 0.26, 0.32. These are the relaxations' own energies, before any search for a lower magnetic state.", "held_by": "2 bonds between its F and the face's Zr, 2 bonds between its Mo and the face's O, 1 hydrogen bond between its F and the face's H and 1 hydrogen bond between its O and the face's H", "shortest_distances_Å": {"its F to the face's Zr": 2.07, "its Mo to the face's O": 1.96, "its F to the face's H": 2.15}, "its_most_stretched_bond": "Mo–F, by 20%", "states": {"the surface alone": {"bonded_neighbours_Å": {"Zr103": "O82 2.07, O86 2.14, O107 2.17, O114 2.19, O117 2.22, O111 2.27, O119 2.36", "O107": "Zr100 2.05, Zr103 2.17, Zr97 2.20"}, "bader_charges_e": {"Zr103": 2.7, "O107": -1.3}, "gap_eV": {"r²SCAN+rVV10": 4.43, "HSE06-D3(BJ)": 5.56}, "band_edges_from_the_vacuum_eV": {"r²SCAN+rVV10": {"highest_filled": -6.52, "lowest_empty": -2.09}, "HSE06-D3(BJ)": {"highest_filled": -7.22, "lowest_empty": -1.67}}, "dipole_e_Å": 0.0}, "the free molecule": {"bonded_neighbours_Å": {"Mo127": "O128 1.65, F131 1.84, F129 1.84, F130 1.84, F132 1.84", "F129": "Mo127 1.84"}, "bader_charges_e": {"Mo127": 3.0, "F129": -0.58}, "homo_lumo_gap_eV": {"r²SCAN+rVV10": 4.72, "HSE06-D3(BJ)": 6.05}}, "the bound molecule": {"bonded_neighbours_Å": {"Zr103": "O111 2.06, O82 2.07, O114 2.16, O86 2.20, O117 2.21, O107 2.43, F129 2.07", "O107": "Mo127 1.96, Zr100 2.29, Zr97 2.29, Zr103 2.43", "Mo127": "O128 1.68, O107 1.96, O119 2.09, F131 1.86, F130 1.88, F132 2.12, F129 2.21", "F129": "Zr103 2.07, Mo127 2.21"}, "bader_charges_e": {"Zr103": 2.72, "O107": -1.23, "Mo127": 2.95, "F129": -0.75, "sum over the atoms from the gas": -0.48}, "gap_eV": {"r²SCAN+rVV10": 2.85, "HSE06-D3(BJ)": 3.92}, "dipole_e_Å": -0.63}}, "vibrations": {"method": "r²SCAN+rVV10, harmonic, with imaginary wavenumbers written as negative", "moving_atoms": "H2F4MoO3", "zero_point_energy_less_the_reactants_eV": 0.05, "wavenumbers_per_cm": [3813, 3607, 995, 905, 798, 674, 624, 610, 566, 529, 489, 476, 445, 439, 427, 402, 379, 350, 320, 304, 285, 260, 228, 203, 187, 129, 113, 105, 78, 59]}, "positions_Å": "O82 6.76 13.91 13.22; O86 4.01 14.73 13.53; Zr97 2.65 13.19 14.27; Zr100 5.29 10.63 14.49; Zr103 5.80 14.83 14.81; O107 4.68 12.71 15.22; O111 7.17 16.36 14.78; O114 4.65 16.64 15.11; O117 7.49 13.70 15.66; O119 2.92 13.80 16.32; Mo127 4.42 12.62 17.17; O128 3.32 11.36 17.36; F129 5.39 14.57 16.82; F130 3.68 13.62 18.58; F131 5.83 12.54 18.37; F132 5.69 11.02 16.57"}, "reactions": [{"sort": "exchange of its F with the face's O–H", "equation": "O–H* + MoOF₄ → O–MoOF₃* + HF", "reacting_bonds": {"where_the_path's_search_began": "at an OH bonded to two Zr, with that group's own hydrogen", "bonds_to_form": ["H125–F130", "Mo127–O119"], "bonds_to_break": ["O119–H125"], "bonds_free_to_break_or_stay": ["Mo127–F130"]}, "outcome": "One saddle was found on the path. Another proposed path has a saddle 0.36 eV lower in r²SCAN+rVV10, but was passed over, as its product was poorer or its other stages higher or not found.", "doubts": ["Some of these results are doubtful; see the notes after them."], "values": [{"quantity": "barrier, from the bound molecule to the highest saddle", "eV": {"r²SCAN+rVV10": 0.83, "HSE06-D3(BJ)": 0.82, "optB88-vdW": 0.79, "rev-vdW-DF2": 0.75, "ωB97M-V": 0.93}, "agreement": "The slab's 5 methods with dispersion span 0.18 eV, or 22% of r²SCAN+rVV10's value."}, {"quantity": "energy of the highest saddle, from the reactants apart", "eV": {"r²SCAN+rVV10": -2.27, "HSE06-D3(BJ)": -2.35, "optB88-vdW": -1.94, "rev-vdW-DF2": -1.8, "ωB97M-V": -2.22}, "agreement": "The slab's 5 methods with dispersion agree on the sign, and span 0.55 eV, or 24% of r²SCAN+rVV10's value."}, {"quantity": "reaction energy with all the products on the surface, from the reactants apart", "eV": {"r²SCAN+rVV10": -3.18, "HSE06-D3(BJ)": -3.34, "optB88-vdW": -2.86, "rev-vdW-DF2": -2.69, "ωB97M-V": -3.22}, "agreement": "The slab's 5 methods with dispersion agree on the sign, and span 0.65 eV, or 20% of r²SCAN+rVV10's value."}, {"quantity": "reaction energy with the by-product in the gas, from the reactants apart", "eV": {"r²SCAN+rVV10": -2.24, "HSE06-D3(BJ)": -2.52, "optB88-vdW": -2.02, "rev-vdW-DF2": -1.9, "ωB97M-V": -2.36}, "agreement": "The slab's 5 methods with dispersion agree on the sign, and span 0.62 eV, or 28% of r²SCAN+rVV10's value."}, {"quantity": "desorption energy of the by-product, which includes the surface's relaxation afterwards, with no barrier searched for", "eV": {"r²SCAN+rVV10": 0.93, "HSE06-D3(BJ)": 0.82, "optB88-vdW": 0.84, "rev-vdW-DF2": 0.8, "ωB97M-V": 0.86}, "agreement": "The slab's 5 methods with dispersion agree on the sign, and span 0.13 eV, or 14% of r²SCAN+rVV10's value."}], "states": [{"state": "the path's start", "is": "a minimum", "energy_eV": -3.1, "lengths_Å": {"H125–F130": 2.15, "Mo127–O119": 2.09, "O119–H125": 0.96, "Mo127–F130": 1.88}, "bonded_neighbours_Å": {"O119": "H125 0.96, Mo127 2.09, Zr97 2.15", "H125": "O119 0.96", "Mo127": "O128 1.68, O107 1.96, O119 2.09, F131 1.86, F130 1.88, F132 2.12, F129 2.21", "F130": "Mo127 1.88"}, "bader_charges_e": {"O119": -1.21, "H125": 0.61, "Mo127": 2.95, "F130": -0.6, "sum over the atoms from the gas": -0.48}, "gap_eV": {"r²SCAN+rVV10": 2.84, "HSE06-D3(BJ)": 3.91}, "dipole_e_Å": -0.63, "other_bonds_since_the_reactants": "Zr100–F132, Zr103–F129 and O107–Mo127 formed, and Zr103–O119 parted"}, {"state": "the saddle", "is": "a saddle", "energy_eV": -2.27, "lengths_Å": {"H125–F130": 1.03, "Mo127–O119": 1.91, "O119–H125": 1.38, "Mo127–F130": 2.27}, "angles_deg": {"O119–H125–F130": 137, "Mo127–F130–H125": 75, "H125–O119–Mo127": 84, "F130–Mo127–O119": 64}, "imaginary_wavenumber_per_cm": 228, "bonded_neighbours_Å": {"O119": "Mo127 1.91, Zr97 2.13", "H125": "F130 1.03", "Mo127": "O128 1.68, O119 1.91, O107 1.96, F131 1.85, F132 2.06, F129 2.20, F130 2.27", "F130": "H125 1.03, Mo127 2.27"}, "bader_charges_e": {"O119": -1.14, "H125": 0.71, "Mo127": 2.89, "F130": -0.72}, "gap_eV": {"r²SCAN+rVV10": 2.74, "HSE06-D3(BJ)": 3.8}, "dipole_e_Å": -0.58, "other_bonds_since_the_reactants": "Zr100–F132, Zr103–F129 and O107–Mo127 formed, and Zr103–O119 parted"}, {"state": "the path's end", "is": "a minimum", "energy_eV": -3.18, "lengths_Å": {"H125–F130": 0.98, "Mo127–O119": 1.79, "O119–H125": 1.53, "Mo127–F130": 4.15}, "bonded_neighbours_Å": {"O119": "Mo127 1.79, Zr97 2.36", "H125": "F130 0.98", "Mo127": "O128 1.69, O119 1.79, O107 1.95, F131 1.84, F132 2.05, F129 2.21", "F130": "H125 0.98, Zr101 2.35"}, "bader_charges_e": {"O119": -1.06, "H125": 0.74, "Mo127": 2.89, "F130": -0.77}, "gap_eV": {"r²SCAN+rVV10": 2.64, "HSE06-D3(BJ)": 3.7}, "dipole_e_Å": -0.48, "other_bonds_since_the_reactants": "Zr100–F132, Zr101–F130, Zr103–F129 and O107–Mo127 formed, and Zr103–O119 parted"}, {"state": "the surface after the step", "is": "a minimum", "lengths_Å": {"Mo127–O119": 1.76}, "bonded_neighbours_Å": {"O119": "Mo127 1.76, Zr97 2.26", "Mo127": "O128 1.69, O119 1.76, O107 2.00, F131 1.85, F132 2.05, F129 2.22"}, "bader_charges_e": {"O119": -0.98, "Mo127": 2.86}, "gap_eV": {"r²SCAN+rVV10": 3.04, "HSE06-D3(BJ)": 4.12}, "band_edges_from_the_vacuum_eV": {"r²SCAN+rVV10": {"highest_filled": -7.22, "lowest_empty": -4.17}, "HSE06-D3(BJ)": {"highest_filled": -7.95, "lowest_empty": -3.83}}, "dipole_e_Å": -0.5, "other_bonds_since_the_reactants": "Zr100–F132, Zr103–F129 and O107–Mo127 formed, and Zr103–O119 parted"}, {"state": "the leaving gas", "is": "a molecule of HF", "lengths_Å": {"H125–F130": 0.92}, "bonded_neighbours_Å": {"H125": "F130 0.92", "F130": "H125 0.92"}, "bader_charges_e": {"H125": 0.72, "F130": -0.72}, "homo_lumo_gap_eV": {"r²SCAN+rVV10": 9.73, "HSE06-D3(BJ)": 10.74}}], "vibrations_at_its_top": {"method": "r²SCAN+rVV10, harmonic, with imaginary wavenumbers written as negative", "moving_atoms": "H2F4MoO3", "zero_point_energy_less_the_reactants_eV": -0.04, "wavenumbers_per_cm": [3590, 2258, 1049, 989, 930, 806, 712, 676, 629, 571, 538, 496, 438, 404, 399, 367, 352, 324, 290, 276, 251, 237, 187, 155, 141, 113, 102, 73, 65, -229]}, "positions_Å": {"the saddle": "Zr97 7.63 2.08 14.28; Zr100 10.28 -0.50 14.47; Zr103 10.79 3.72 14.80; O107 9.67 1.55 15.13; O119 7.88 2.60 16.32; H125 7.69 2.96 17.64; Mo127 9.26 1.49 17.04; O128 8.20 0.21 17.34; F129 10.32 3.40 16.82; F130 8.11 2.73 18.55; F131 10.32 1.54 18.54; F132 10.65 0.03 16.62", "the surface after the step": "Zr97 7.62 2.08 14.23; Zr100 10.28 -0.48 14.48; Zr103 10.79 3.70 14.80; O107 9.62 1.57 15.05; O119 7.84 2.57 16.43; Mo127 9.10 1.48 16.98; O128 8.15 0.09 17.14; F129 10.37 3.30 16.80; F131 9.56 1.82 18.73; F132 10.70 0.23 16.69"}, "notes_on_the_results": {"doubts": ["By the surface after the step, Zr103–F129 and O107–Mo127 formed, and Mo127–F129 parted too. The energies include that."]}}, {"sort": "scission of its Mo–F bond", "equation": "MoOF₄ → MoOF₃* + F*", "reacting_bonds": {"where_the_path's_search_began": "with the molecule's Mo brought to an O atom bonded to three Zr, and its F to a Zr atom bonded to six O, across the bond between those", "bonds_to_form": ["Mo127–O113", "F129–Zr100"], "bonds_to_break": ["Mo127–F129"], "bonds_free_to_break_or_stay": ["O113–Zr100"]}, "outcome": "One saddle was found on the path.", "values": [{"quantity": "barrier, from the bound molecule to the highest saddle", "eV": {"r²SCAN+rVV10": 1.44, "HSE06-D3(BJ)": 1.56, "optB88-vdW": 1.25, "rev-vdW-DF2": 1.26, "ωB97M-V": 1.58}, "agreement": "The slab's 5 methods with dispersion span 0.33 eV, or 23% of r²SCAN+rVV10's value."}, {"quantity": "energy of the highest saddle, from the reactants apart", "eV": {"r²SCAN+rVV10": -1.66, "HSE06-D3(BJ)": -1.62, "optB88-vdW": -1.48, "rev-vdW-DF2": -1.29, "ωB97M-V": -1.56}, "agreement": "The slab's 5 methods with dispersion agree on the sign, and span 0.37 eV, or 22% of r²SCAN+rVV10's value."}, {"quantity": "reaction energy with all the products on the surface, from the reactants apart", "eV": {"r²SCAN+rVV10": -1.77, "HSE06-D3(BJ)": -1.81, "optB88-vdW": -1.61, "rev-vdW-DF2": -1.43, "ωB97M-V": -1.69}, "agreement": "The slab's 5 methods with dispersion agree on the sign, and span 0.38 eV, or 21% of r²SCAN+rVV10's value."}], "states": [{"state": "the saddle", "is": "a saddle", "energy_eV": -1.66, "lengths_Å": {"Mo127–O113": 1.89, "F129–Zr100": 1.95, "Mo127–F129": 3.17, "O113–Zr100": 2.52}, "angles_deg": {"F129–Mo127–O113": 58, "Zr100–O113–Mo127": 130, "Mo127–F129–Zr100": 100, "O113–Zr100–F129": 72}, "imaginary_wavenumber_per_cm": 24, "bonded_neighbours_Å": {"Zr100": "F129 1.95, O107 2.02, O94 2.06, O79 2.18, O109 2.23, O89 2.30, O113 2.52", "O113": "Mo127 1.89, Zr92 2.26, Zr104 2.44, Zr100 2.52", "Mo127": "O128 1.73, O113 1.89, O120 2.08, F132 1.84, F131 1.87, F130 1.95", "F129": "Zr100 1.95"}, "bader_charges_e": {"Zr100": 2.71, "O113": -1.19, "Mo127": 3.0, "F129": -0.73, "sum over the atoms from the gas": -0.49}, "gap_eV": {"r²SCAN+rVV10": 2.5, "HSE06-D3(BJ)": 3.49}, "dipole_e_Å": -0.64, "other_bonds_since_the_reactants": "Zr104–O128 and O120–Mo127 formed, and Zr104–O120 parted"}, {"state": "the path's end", "is": "a minimum", "energy_eV": -1.77, "lengths_Å": {"Mo127–O113": 1.84, "F129–Zr100": 1.94, "Mo127–F129": 3.49, "O113–Zr100": 3.17}, "bonded_neighbours_Å": {"Zr100": "F129 1.94, O107 2.00, O94 2.03, O79 2.14, O109 2.19, O89 2.27", "O113": "Mo127 1.84, Zr92 2.23, Zr104 2.50", "Mo127": "O128 1.74, O113 1.84, O120 2.09, F132 1.83, F131 1.87, F130 1.99", "F129": "Zr100 1.94"}, "bader_charges_e": {"Zr100": 2.7, "O113": -1.14, "Mo127": 3.01, "F129": -0.73, "sum over the atoms from the gas": -0.52}, "gap_eV": {"r²SCAN+rVV10": 2.61, "HSE06-D3(BJ)": 3.62}, "dipole_e_Å": -0.75, "other_bonds_since_the_reactants": "Zr104–O128 and O120–Mo127 formed, and Zr104–O120 parted"}]}, {"sort": "addition of the face's O–H to its oxo ligand", "equation": "O–H* + MoOF₄ → O–MoF₄(OH)*", "reacting_bonds": {"where_the_path's_search_began": "at an OH bonded to two Zr, with that group's own hydrogen, from a start that also touches an O atom bonded to three Zr", "bonds_to_form": ["H125–O128", "Mo127–O119"], "bonds_to_break": ["O119–H125"], "pairs_that_the_search_drew_together": ["Mo127–O107"]}, "outcome": "One saddle was found on the path.", "doubts": ["Some of these results are doubtful; see the notes after them."], "values": [{"quantity": "barrier, from the bound molecule to the highest saddle", "eV": {"r²SCAN+rVV10": 1.53, "HSE06-D3(BJ)": 1.73, "optB88-vdW": 1.55, "rev-vdW-DF2": 1.51, "ωB97M-V": 1.83}, "agreement": "The slab's 5 methods with dispersion span 0.32 eV, or 21% of r²SCAN+rVV10's value."}, {"quantity": "energy of the highest saddle, from the reactants apart", "eV": {"r²SCAN+rVV10": -1.57, "HSE06-D3(BJ)": -1.45, "optB88-vdW": -1.18, "rev-vdW-DF2": -1.04, "ωB97M-V": -1.31}, "agreement": "The slab's 5 methods with dispersion agree on the sign, and span 0.53 eV, or 34% of r²SCAN+rVV10's value."}, {"quantity": "reaction energy with all the products on the surface, from the reactants apart", "eV": {"r²SCAN+rVV10": -2.81, "HSE06-D3(BJ)": -2.69, "optB88-vdW": -2.42, "rev-vdW-DF2": -2.23, "ωB97M-V": -2.71}, "agreement": "The slab's 5 methods with dispersion agree on the sign, and span 0.58 eV, or 21% of r²SCAN+rVV10's value."}], "states": [{"state": "the saddle", "is": "a saddle", "energy_eV": -1.57, "lengths_Å": {"H125–O128": 1.19, "Mo127–O119": 1.92, "O119–H125": 1.27, "Mo127–O107": 1.92}, "angles_deg": {"O119–H125–O128": 132, "H125–O119–Mo127": 74}, "imaginary_wavenumber_per_cm": 1668, "bonded_neighbours_Å": {"O107": "Mo127 1.92, Zr103 2.29, Zr100 2.30, Zr97 2.40", "O119": "Mo127 1.92, Zr103 2.18", "H125": "O128 1.19, Mo127 1.98", "Mo127": "O128 1.80, O107 1.92, O119 1.92, F132 1.85, F130 1.99, F131 2.06, F129 2.12, H125 1.98", "O128": "H125 1.19, Mo127 1.80"}, "bader_charges_e": {"O107": -1.22, "O119": -1.08, "H125": 0.62, "Mo127": 2.95, "O128": -0.92, "sum over the atoms from the gas": -0.67}, "gap_eV": {"r²SCAN+rVV10": 1.99, "HSE06-D3(BJ)": 3.0}, "dipole_e_Å": -0.49, "other_bonds_since_the_reactants": "Zr97–F129, Zr97–F131 and Zr100–F130 formed, and Zr97–O119 parted"}, {"state": "the path's end", "is": "a minimum", "energy_eV": -2.81, "lengths_Å": {"H125–O128": 0.97, "Mo127–O119": 1.72, "O119–H125": 3.0, "Mo127–O107": 2.02}, "bonded_neighbours_Å": {"O107": "Mo127 2.02, Zr103 2.26, Zr100 2.30, Zr97 2.30", "O119": "Mo127 1.72, Zr103 2.31", "H125": "O128 0.97", "Mo127": "O119 1.72, O128 1.89, O107 2.02, F132 1.87, F131 2.00, F130 2.04, F129 2.19", "O128": "H125 0.97, Mo127 1.89"}, "bader_charges_e": {"O107": -1.23, "O119": -0.88, "H125": 0.6, "Mo127": 2.95, "O128": -1.02, "sum over the atoms from the gas": -0.82}, "gap_eV": {"r²SCAN+rVV10": 2.4, "HSE06-D3(BJ)": 3.43}, "dipole_e_Å": -0.19, "other_bonds_since_the_reactants": "Zr97–F129, Zr97–F131 and Zr100–F130 formed, and Zr97–O119 parted"}], "notes_on_the_results": {"doubts": ["By the path's start, Zr97–F129 formed, and Mo127–F129 parted too. The energies include that."]}}], "rates": {"about": "Rates are by transition-state theory, from each named method's energies on r²SCAN+rVV10's structures, with a value for each temperature. The spread is the range of the methods' logarithms. rev-vdW-DF2 and optB88-vdW are close kin, so their agreement shows little. Gases are ideal, with their translation, rigid rotation, symmetry number and spin. Calculated vibrations are r²SCAN+rVV10's harmonic ones, of the whole molecule and of the surface's light atoms that it engages. A small imaginary one counts as real, and any under 50 cm⁻¹ is raised to that. Estimated vibrations come from a rule of ours, which turns a gas's rigid motions into soft vibrations and is fitted to calculated ones, so their prefactors are only typical ones. On 919 calculated states, most of them outside that fit, it misses the free energy's thermal part by 12% on average (about 13-fold in a rate at 280 °C), and by far more with bulky ligands, so it's shifted to match a like calculated state where there is one. Every site is taken to cover 0.2 nm², to match the calculated one, to ignore its neighbours and to trap each molecule that strikes it while it's empty. Desorption follows from that by detailed balance. “At once” marks a constant over kT/h, about 10¹³ s⁻¹, where this theory fails and no spread is given. A reaction's rate is how fast an unreacted site is converted for good, if that were its only reaction. A product can fall back until its by-product leaves, or until a further step uses it up, which is assumed to take a second. Only the time that a site spends unreacted is counted, so a rate can exceed that step's. The rate includes the wait for a molecule, so it can't exceed the collisions, and methods that all reach that limit may still differ on the barrier. Tunnelling, other conformers and a weakly bound molecule's free gliding are left out, so the spread isn't the whole error. These are single steps on an ideal face, and not rates of growth.", "celsius": [150, 250, 350, 450], "gas_pressure_Pa": 10, "log10_collisions_with_a_site_per_second": [4.3, 4.2, 4.2, 4.2], "the_whole_molecule": {"vibrations": "calculated", "entropy_of_adsorption_J_per_mol_K_at_250_C_and_1_bar": -199, "desorption": {"log10_prefactor_per_second_at_250_C": 18.4, "arrhenius_activation_energy_eV_at_250_C": {"r²SCAN+rVV10": 3.0, "rev-vdW-DF2": 2.44, "optB88-vdW": 2.62, "HSE06-D3(BJ)": 3.06, "ωB97M-V": 3.03}, "log10_rate_constant_per_second": {"r²SCAN+rVV10": [-17.3, -10.5, -5.9, -2.5], "rev-vdW-DF2": [-10.7, -5.2, -1.4, 1.3], "optB88-vdW": [-12.9, -6.9, -2.9, 0.0], "HSE06-D3(BJ)": [-18.1, -11.1, -6.4, -3.0], "ωB97M-V": [-17.8, -10.8, -6.2, -2.8], "spread": [7.4, 5.9, 5.0, 4.3]}}, "log10_share_of_sites_taken_if_it_did_not_react": {"r²SCAN+rVV10": [0.0, 0.0, 0.0, 0.0], "rev-vdW-DF2": [0.0, 0.0, 0.0, 0.0], "optB88-vdW": [0.0, 0.0, 0.0, 0.0], "HSE06-D3(BJ)": [0.0, 0.0, 0.0, 0.0], "ωB97M-V": [0.0, 0.0, 0.0, 0.0], "spread": [0.0, 0.0, 0.0, 0.0]}}, "reactions": [{"equation": "O–H* + MoOF₄ → O–MoOF₃* + HF", "vibrations": "calculated", "over_its_transition_state_from_the_bound_molecule": {"log10_prefactor_per_second_at_250_C": 12.9, "arrhenius_activation_energy_eV_at_250_C": {"r²SCAN+rVV10": 0.76, "rev-vdW-DF2": 0.67, "optB88-vdW": 0.71, "HSE06-D3(BJ)": 0.74, "ωB97M-V": 0.85}, "log10_rate_constant_per_second": {"r²SCAN+rVV10": [3.9, 5.6, 6.8, 7.6], "rev-vdW-DF2": [4.9, 6.4, 7.5, 8.2], "optB88-vdW": [4.4, 6.0, 7.1, 7.9], "HSE06-D3(BJ)": [4.1, 5.8, 6.9, 7.8], "ωB97M-V": [2.8, 4.7, 6.0, 7.0], "spread": [2.1, 1.7, 1.5, 1.2]}}, "log10_reverse_rate_constant_per_second": {"r²SCAN+rVV10": [2.1, 4.1, 5.4, 6.4], "rev-vdW-DF2": [2.2, 4.2, 5.5, 6.5], "optB88-vdW": [1.9, 3.9, 5.3, 6.3], "HSE06-D3(BJ)": [1.2, 3.3, 4.8, 5.9], "ωB97M-V": [0.9, 3.1, 4.6, 5.7], "spread": [1.3, 1.1, 0.9, 0.8]}, "desorption_of_its_by_product": {"log10_prefactor_per_second_at_250_C": 15.9, "arrhenius_activation_energy_eV_at_250_C": {"r²SCAN+rVV10": 0.88, "rev-vdW-DF2": 0.74, "optB88-vdW": 0.78, "HSE06-D3(BJ)": 0.76, "ωB97M-V": 0.8}, "log10_rate_constant_per_second": {"r²SCAN+rVV10": [5.4, 7.4, 8.8, 9.7], "rev-vdW-DF2": [7.1, 8.7, 9.9, 10.7], "optB88-vdW": [6.5, 8.3, 9.5, 10.4], "HSE06-D3(BJ)": [6.8, 8.5, 9.7, 10.5], "ωB97M-V": [6.3, 8.1, 9.4, 10.2], "spread": [1.7, 1.3, 1.1, 1.0]}}, "log10_chance_that_a_colliding_molecule_reacts_before_it_leaves": {"r²SCAN+rVV10": [0.0, 0.0, 0.0, 0.0], "rev-vdW-DF2": [0.0, 0.0, 0.0, 0.0], "optB88-vdW": [0.0, 0.0, 0.0, 0.0], "HSE06-D3(BJ)": [0.0, 0.0, 0.0, 0.0], "ωB97M-V": [0.0, 0.0, 0.0, 0.0], "spread": [0.0, 0.0, 0.0, 0.0]}, "log10_rate_per_site_per_second_if_it_were_the_only_reaction": {"r²SCAN+rVV10": [3.7, 4.2, 4.2, 4.2], "rev-vdW-DF2": [4.2, 4.2, 4.2, 4.2], "optB88-vdW": [4.0, 4.2, 4.2, 4.2], "HSE06-D3(BJ)": [3.9, 4.2, 4.2, 4.2], "ωB97M-V": [2.8, 4.1, 4.2, 4.2], "spread": [1.4, 0.1, 0.0, 0.0]}}, {"equation": "MoOF₄ → MoOF₃* + F*", "note": "By r²SCAN+rVV10 at 150 °C its product mostly falls back, so its rate rests on the assumed further step, and would be higher if that is quicker.", "vibrations": "calculated and estimated", "over_its_transition_state_from_the_bound_molecule": {"log10_prefactor_per_second_at_250_C": 12.9, "log10_rate_constant_per_second": {"r²SCAN+rVV10": [-4.0, -0.7, 1.5, 3.0], "rev-vdW-DF2": [-1.8, 1.0, 2.9, 4.3], "optB88-vdW": [-1.8, 1.1, 3.0, 4.3], "HSE06-D3(BJ)": [-5.3, -1.8, 0.5, 2.2], "ωB97M-V": [-5.6, -2.1, 0.3, 2.1], "spread": [3.8, 3.2, 2.7, 2.2]}}, "log10_rate_per_site_per_second_if_it_were_the_only_reaction": {"r²SCAN+rVV10": [-15.3, -12.4, -10.5, -9.1], "rev-vdW-DF2": [-12.7, -10.3, -8.7, -7.6], "optB88-vdW": [-12.8, -10.4, -8.7, -7.6], "HSE06-D3(BJ)": [-15.6, -12.7, -10.7, -9.2], "ωB97M-V": [-16.7, -13.5, -11.4, -9.9], "spread": [4.0, 3.2, 2.7, 2.3]}}, {"equation": "O–H* + MoOF₄ → O–MoF₄(OH)*", "note": "By r²SCAN+rVV10 at 250 °C its product mostly falls back, so its rate rests on the assumed further step, and would be higher if that is quicker.", "vibrations": "calculated and estimated", "over_its_transition_state_from_the_bound_molecule": {"log10_prefactor_per_second_at_250_C": 12.9, "log10_rate_constant_per_second": {"r²SCAN+rVV10": [-4.4, -1.1, 1.2, 2.8], "rev-vdW-DF2": [-4.1, -0.9, 1.4, 3.0], "optB88-vdW": [-4.7, -1.3, 1.0, 2.6], "HSE06-D3(BJ)": [-6.7, -3.0, -0.4, 1.4], "ωB97M-V": [-8.0, -4.0, -1.3, 0.7], "spread": [3.9, 3.1, 2.7, 2.3]}}, "log10_rate_per_site_per_second_if_it_were_the_only_reaction": {"r²SCAN+rVV10": [-4.4, -2.4, -2.0, -1.8], "rev-vdW-DF2": [-4.2, -2.6, -2.3, -2.0], "optB88-vdW": [-4.7, -2.6, -2.2, -1.9], "HSE06-D3(BJ)": [-6.7, -4.2, -3.6, -3.1], "ωB97M-V": [-8.0, -4.2, -3.1, -2.7], "spread": [3.8, 1.8, 1.6, 1.3]}}]}, "notes_on_the_results": {"doubts": ["Every OH bridges two Zr, whereas half of those on the like face of HfO₂ are terminal, so the two differ in their sites as well as their cation.", "The face has rearranged under the bound molecule, in that 1 of its Zr–O bonds parted. The binding includes that, and no barrier to it was searched for."]}, "run_times": ["placing of the adsorbate's starts, by geometry alone: 3 s on 4 vCPUs (Intel Xeon).", "relaxations with a learned potential, and not DFT, 2 runs (132 atoms): 1 to 26 s each on one shared H100.", "anneals by molecular dynamics, and relaxations with a learned potential, and not DFT, 4 runs (130 to 132 atoms): 37 to 66 s each on one shared H100.", "search for poses with the learned potential PET-MAD-S 1.6.0 and D3 (132 atoms): 1,085 s on 16 vCPUs (AMD EPYC).", "r²SCAN+rVV10 relaxation, with the learned potential PET-MAD choosing the steps, 14 runs (126 to 132 atoms): 45 to 428 s each on 16 vCPUs (AMD EPYC, Intel Xeon).", "r²SCAN+rVV10 single point, with a search for lower electronic states, 17 runs (126 to 132 atoms): 88 to 627 s each on 16 vCPUs (AMD EPYC, Intel Xeon).", "r²SCAN+rVV10 relaxation of a molecule in the DFT code, with the learned potential PET-MAD choosing the steps, 2 runs (2 to 6 atoms): 24 to 30 s each on 8 vCPUs (AMD EPYC, Intel Xeon).", "r²SCAN+rVV10 single point of a molecule in the DFT code, with a search for lower electronic states, 2 runs (2 to 6 atoms): 11 to 47 s each on 8 vCPUs (AMD EPYC).", "search for the step's paths with the learned potential PET-MAD and D3(BJ), 3 runs (132 atoms): 3,056 to 5,998 s each on 32 vCPUs (AMD EPYC).", "first guesses at the step's saddles with the learned potential PET-MAD and D3(BJ), 3 runs (132 atoms): 375 to 476 s each on 16 vCPUs (AMD EPYC, Intel Xeon).", "searches for saddles and their ends with a learned potential, and not DFT, 9 runs (132 atoms): 31 to 337 s each on one shared H100.", "turning groups about their bonds, with no energies, 3 runs: 2 to 4 s each on 4 vCPUs (AMD EPYC).", "checks of the proposed structures with the learned potential PET-MAD and D3(BJ), 3 runs (132 atoms): 270 to 465 s each on 8 vCPUs (AMD EPYC, Intel Xeon).", "r²SCAN+rVV10 search for saddles and their ends in the DFT code, with the learned potential PET-MAD choosing the steps, 3 runs (132 atoms): 742 to 1,515 s each on 32 vCPUs (AMD EPYC).", "rev-vdW-DF2 single point of a molecule in the DFT code, with a search for lower electronic states, 2 runs (2 to 6 atoms): 29 to 73 s each on 8 vCPUs (AMD EPYC, Intel Xeon).", "optB88-vdW single point of a molecule in the DFT code, with a search for lower electronic states, 2 runs (2 to 6 atoms): 25 to 71 s each on 8 vCPUs (AMD EPYC, Intel Xeon).", "HSE06-D3(BJ) single point of a molecule in the DFT code, with a search for lower electronic states, 2 runs (2 to 6 atoms): 33 to 78 s each on 8 vCPUs (AMD EPYC, Intel Xeon).", "ωB97M-V single point of a molecule in the DFT code, with a search for lower electronic states, 2 runs (2 to 6 atoms): 58 to 131 s each on 8 vCPUs (AMD EPYC, Intel Xeon).", "rev-vdW-DF2 single point, with a search for lower electronic states, 2 runs (126 to 132 atoms): 41 to 177 s each on 16 vCPUs (AMD EPYC, Intel Xeon).", "optB88-vdW single point, with a search for lower electronic states, 2 runs (126 to 132 atoms): 55 to 197 s each on 16 vCPUs (AMD EPYC, Intel Xeon).", "HSE06-D3(BJ) single point, with a search for lower electronic states, 2 runs (126 to 132 atoms): 846 to 1,201 s each on 16 vCPUs (AMD EPYC, Intel Xeon).", "ωB97M-V single point, with a search for lower electronic states, 2 runs (126 to 132 atoms): 2,039 to 2,298 s each on 16 vCPUs (Intel Xeon).", "rev-vdW-DF2 single points on 4 structures in the DFT code, with a search for lower electronic states (132 atoms): 754 s on 16 vCPUs (Intel Xeon).", "optB88-vdW single points on 4 structures in the DFT code, with a search for lower electronic states (132 atoms): 348 s on 16 vCPUs (AMD EPYC).", "HSE06-D3(BJ) single points on 4 structures in the DFT code, with a search for lower electronic states (132 atoms): 1,777 s on 16 vCPUs (AMD EPYC).", "ωB97M-V single points on 4 structures in the DFT code, with a search for lower electronic states (132 atoms): 16,318 s on 16 vCPUs (Intel Xeon).", "rev-vdW-DF2 single points on 3 structures in the DFT code, with a search for lower electronic states, 2 runs (132 atoms): 532 to 1,019 s each on 16 vCPUs (Intel Xeon).", "optB88-vdW single points on 3 structures in the DFT code, with a search for lower electronic states, 2 runs (132 atoms): 136 to 524 s each on 16 vCPUs (AMD EPYC, Intel Xeon).", "HSE06-D3(BJ) single points on 3 structures in the DFT code, with a search for lower electronic states, 2 runs (132 atoms): 1,820 to 3,607 s each on 16 vCPUs (AMD EPYC, Intel Xeon).", "ωB97M-V single points on 3 structures in the DFT code, with a search for lower electronic states, 2 runs (132 atoms): 5,289 to 10,454 s each on 16 vCPUs (AMD EPYC, Intel Xeon).", "r²SCAN+rVV10 force constants by finite differences in the DFT code, 8 runs (126 to 132 atoms): 365 to 1,170 s each on 16 vCPUs (AMD EPYC, Intel Xeon).", "r²SCAN+rVV10 force constants by finite differences in the DFT code, 2 runs (2 to 6 atoms): 46 to 301 s each on 8 vCPUs (Intel Xeon)."]}